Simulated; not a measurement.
{"formula": "ScInSe2", "space_group": "R3m", "property": "point defect", "of": {"defect": "Se on In's site"}, "method": {"name": "HSE06 supercell at one k-point, with the atoms held where r²SCAN+rVV10 left them after a search in PBEsol, and corrected for its size", "program": "VASP 6.6.1, with our DFT code for the band gap and the permittivities, and pydefect 0.10.1 for the correction", "known_error": "This sort of defect wasn't checked systematically, but donors' levels deeper than 0.1 eV were 0.3 eV from measured ones on average, and anion vacancies' 0.5 eV; those tests had no host whose gap r²SCAN closes."}, "notes": ["A shallow level's depth isn't the hybrid's own, since the model takes its mass and permittivity from the study in r²SCAN."], "caution": "Some of these results are doubtful; see the notes after them.", "values": {"host_band_gap_eV": 0.4, "stable_charges": [0, -1], "transition_levels": [{"charges": "0/-1", "above_valence_band_eV": 0.0, "below_conduction_band_eV": 0.4, "kind": "shallow acceptor"}]}, "structure": {"cell": {"a": 3.869, "c": 23.192}, "sites": [["Sc", "3a", 0, 0, 0], ["In", "3a", 0, 0, 0.168], ["Se", "3a", 0, 0, 0.3999], ["Se", "3a", 0, 0, 0.6007]], "relaxed_in": "r²SCAN+rVV10", "starting_structure": "a calculated one from the Alexandria database"}, "ground_state": {"method": "r²SCAN+rVV10", "program": "our DFT code", "energy_above_hull_meV_per_atom": 46, "magnetic_order": "none"}, "notes_on_the_results": {"notes": ["Charges from +3 to −1 were calculated, in a supercell of 48 atoms whose images lie 11.2 Å apart. There, at one mean-value k-point, away from Γ, VASP relaxed 18 defect structures with PBEsol, and then, with r²SCAN+rVV10, the best at each charge that the defect held. A relaxation stops, often at its first step in the second functional, once it is predicted to gain under 4 meV more in the first or 8 meV in the second, and that gain is counted. One that runs out of steps may have up to 50 meV left. The size correction (after Kumagai and Oba) uses a static permittivity of 31 to 83 by axis. That permittivity may not be converged.", "VASP then ran HSE06 on two of the defect's structures and on the perfect cell, with the atoms held. Those are the states that were stable in r²SCAN or might become so, and the hybrid hasn't tested any other charge. The valence-band top is the perfect cell's highest level, moved by r²SCAN's step from its k-point to the true top, and the gap of 0.4 eV is HSE06's by our DFT code.", "As the Fermi level rises through the gap, the defect's charge goes from 0 to −1. (0/−1) is shallow: no deeper state of its hole was found, and a hydrogen-like model with a calculated band mass of 0.23 free-electron masses binds it by under 0.01 eV. No positive state was found to be stable in the gap.", "Counting from the valence-band top, the study from r²SCAN+rVV10's energies, in the same gap, has (0/−1) shallow, under 0.01 eV from the valence-band top by a hydrogen-like model.", "At a charge of −1, it has 2 Se at 2.54 to 2.59 Å and 2 In at 2.89 Å, where In had 6 Se at 3.21 to 3.24 Å, 6 In at 3.87 Å and 1 Sc at 3.90 Å (of which 1 Sc is now 4.50 Å away, 4 In are now 4.18 to 5.87 Å away and 4 Se are now 4.40 to 4.55 Å away), and lies 2.3 Å off the site, and 2 In atoms have moved 0.6 to 0.8 Å away from the defect's site.", "In HSE06 some of the charge is in a band at a charge of 0, so that state is left out.", "These further numbers aren't settled. A state at a charge of 0 isn't counted, since some of the charge is in a band. If it is counted, then by HSE06's own states, at 0 and −1, (0/−1) lies 0.56 eV inside the valence band. The energy of so spread a hole depends on the cell. At its one k-point, the perfect crystal's highest filled level lies 0.78 eV below the valence-band top, and the hole gains up to 0.11 eV by exchange with itself.", "At a charge of −1 it has moved so far that it is really an interstitial beside a vacancy. With so narrow a gap in r²SCAN the bands are far from parabolic, so the band mass is rough, and so is a shallow level's depth. Only the nearest neighbours are listed, so longer bonds may be left out.", "The remaining notes are on the crystal's structure and ground state.", "Another structure of this formula, one built by analogy with a form of TlScSe₂, in space group R-3m, lies 10 meV per atom below the crystal.", "In r²SCAN+rVV10, a gap as narrow as this crystal's is often half the real one, or less."]}, "run_times": {"this_property": ["Our DFT code, r²SCAN single point, 3 runs (4 atoms): from 7 s (100 k-points) to 36 s (2,646 k-points) on 4 vCPUs (AMD EPYC), summing to 52 s.", "Our DFT code, r²SCAN single point with band energies, 3 runs (4 atoms, 256 k-points): from 11 s (bands at 19 k-points) to 20 s (bands at 151 k-points) on 4 vCPUs (AMD EPYC), summing to 43 s.", "Our DFT code, HSE06 single point with band energies (4 atoms, 196 k-points, bands at 2 k-points): 53 s on 16 vCPUs (AMD EPYC).", "Our DFT code, r²SCAN single point with band energies (4 atoms, 256 k-points, bands at 4 k-points): 7 s on 4 vCPUs (AMD EPYC).", "Our DFT code, r²SCAN DFPT Γ-point phonons, permittivity and Born charges with their ground state (4 atoms, 256 k-points, 500-point k-mesh for the density and further k-points of its own for the field's response): 35 s on 16 vCPUs (AMD EPYC).", "Our DFT code, r²SCAN DFPT Γ-point phonons with their ground state (4 atoms, 1,323 k-points): 27 s on 16 vCPUs (AMD EPYC).", "pydefect, finite-size charge corrections, 18 runs: 2 to 3 s each on 4 vCPUs, summing to 45 s.", "Its runs, timed or not, include those on the perfect crystal, and the semilocal search for the defect's structures."]}}